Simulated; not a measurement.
{"material": "amorphous SiO₂/largely crystalline HfO₂ with an oxide layer of 75% Tb and 25% Ca", "family": "dipole layers between amorphous silica and largely crystalline hafnia", "design": {"dopant": "Tb", "codopant": "Ca", "share": 25}, "added_cations_1e14_per_cm2": {"Ca": 1.81, "Tb": 5.44}, "method": "Learned potentials made this structure. NEP89 quenched the two films, and PET-MAD relaxed them, and then, with every mass set to 25 u, melted the middle of the stack at 5000 K, held it at 3200 K for 4.5 ps, cooled it to 1400 K in 9 ps and then to 100 K, and relaxed it. r²SCAN in our DFT code at 500 eV (PAW, Γ point, dipole correction) then relaxed it for up to 12 steps, towards 0.12 eV/Å. Atoms tagged 0 stayed where the potentials put them, and those tagged 2 moved as one body. The undoped stacks' and crystalline oxides' values were calculated beforehand in our DFT code, with the same PAW files. A threshold shift is the vacuum step of a blank, which is the same stack with a layer of HfO₂, less this stack's. The learned potential is poor for open 4f shells, so it melted Y in place of Tb, and only the DFT relaxation tells the two apart. There Tb is trivalent, with its 4f electrons held in the core, so their levels are left out of the gap.", "check_against_measurements": "This method missed its check: for six elements, differences between mean shifts were 0.32 V off, where 0.25 was allowed and predicting no change gives 0.44. That supports a large change's direction, and not its size. The other quantities are unchecked. No measured shift was compared for Ca. No measured shift was compared for Tb.", "limits": "There is no silicon channel, gate metal or fixed charge, and the layer was put at the interface by hand. The potentials have no explicit long-range electrostatics. PET-MAD's energies favour large dipoles more than r²SCAN's do, so it probably exaggerates differences between layers. The slab's free faces can set its gap. The melt's height is fixed by an assumed volume for each oxide, which the added thickness mostly repeats.", "note": "This is one small glass. Its step scatters from glass to glass by 0.6 to 1.2 V, depending on the layer, so only the mean of many is a prediction. A state's shares are as our DFT code divides it among the atoms, and another division would give other shares.", "caution": "Some of these results are doubtful; see the notes after them.", "zero_of_the_shifts": "The blank only adds HfO₂ to HfO₂, which should shift nothing, yet its vacuum step lies 0.26 ± 0.05 V from that of the stack with no layer, for an unknown cause. So the zero of these shifts is unsure by about that much, and those from the blank were mostly more negative than the measured ones.", "threshold_shift_of_all_cells_V": {"mean": -0.544, "standard_error": 0.074, "cells": 127, "mean_from_the_stack_with_no_layer": -0.282}, "r2SCAN": {"vacuum_step_hafnia_less_silica_eV": -1.08, "slab_gap_eV": 3.978, "highest_filled_state_shares": {"Si": 0.02, "O": 0.94, "Hf": 0.02, "Ca": 0.01, "Tb": 0.01}, "lowest_empty_state_shares": {"Si": 0.0, "O": 0.4, "Hf": 0.6, "Ca": 0.0, "Tb": 0.0}, "threshold_shift_V": -0.446, "largest_force_left_eV_per_angstrom": 0.062, "dopants": {"Ca": {"effective_coordination_number": 4.47, "oxygen_bond_angstrom": 2.312, "share_of_its_oxygens_on_Si": 0.5, "share_of_its_oxygens_on_Hf": 0.4}, "Tb": {"effective_coordination_number": 5.15, "oxygen_bond_angstrom": 2.268, "share_of_its_oxygens_on_Si": 0.32, "share_of_its_oxygens_on_Hf": 0.72}}, "Si_O_Si_bridges": 42, "oxygens_on_one_Si": 11, "O_O_bonds": 0}, "structure_from_the_learned_potentials": {"cell_angstrom": [10.5, 10.5, 29.0], "elements": "Si Si O O Si O Si O Si Si O O O O O O Si O O Si O O Si O O O O O Si O O O O Si O O Si Si O O Si O Si Si O O Si Si O O O O O O Si O O O O O O O Si O O Si O Si Si O O Si O O O Hf Hf O Hf Hf O Hf Hf O O O O O O Hf O O O O O O O O O Hf Hf O O O Hf Hf O O O Hf O O O O Hf O Hf O O Hf Hf O Hf Hf Hf Hf O O O O O Hf O Hf O O O O O Hf O O O Hf Ca Tb O O O Tb Tb O Tb O O Tb O Tb Ca O O O O", "tags": "1010111100011110001000011011000000011001111000111010100111000110000100011122122211121221221112212221211211121222212111221211212111222211212111221111111111111111111", "positions_angstrom": [[1.211, 4.042, 11.67], [3.743, 7.962, 6.081], [7.7, 5.92, 12.739], [6.683, 7.696, 7.976], [10.43, 2.932, 14.418], [1.126, 7.619, 9.5], [5.737, 9.3, 11.746], [2.749, 5.646, 9.138], [7.82, 4.75, 7.134], [2.595, 2.684, 7.41], [5.491, 1.182, 6.247], [4.342, 1.429, 10.508], [4.512, 4.062, 10.236], [7.319, 8.432, 11.971], [5.974, 9.921, 10.276], [7.615, 5.301, 8.652], [2.109, 6.927, 8.39], [10.08, 1.79, 8.246], [6.427, 6.653, 10.448], [6.416, 6.373, 8.86], [4.412, 10.348, 8.209], [3.906, 3.559, 7.729], [4.159, 0.345, 6.673], [4.401, 8.565, 11.978], [8.273, 9.179, 14.437], [9.396, 4.462, 6.97], [3.518, 4.423, 14.548], [3.553, 1.636, 14.571], [6.806, 7.455, 6.364], [1.114, 6.364, 7.258], [6.284, 1.548, 8.744], [2.072, 2.208, 8.846], [2.573, 7.153, 5.229], [4.028, 4.717, 8.85], [5.128, 5.672, 8.197], [0.36, 3.622, 10.282], [10.007, 7.978, 9.523], [6.64, 1.864, 7.178], [7.368, 5.939, 6.108], [2.488, 2.979, 11.607], [10.409, 10.302, 11.432], [9.168, 3.929, 14.831], [7.881, 9.719, 13.008], [9.496, 8.738, 6.436], [3.752, 9.564, 5.781], [1.523, 3.654, 6.737], [4.299, 3.06, 14.182], [0.568, 2.201, 9.508], [5.68, 6.173, 15.469], [0.493, 5.216, 5.041], [6.355, 10.339, 12.907], [6.892, 3.44, 6.901], [0.437, 3.469, 13.0], [9.544, 8.254, 7.997], [1.056, 6.641, 5.666], [9.067, 7.01, 10.482], [9.907, 9.405, 10.209], [0.454, 1.135, 10.719], [3.296, 7.754, 7.645], [2.926, 1.389, 6.52], [8.011, 1.134, 6.781], [0.787, 3.241, 15.81], [4.037, 2.864, 11.222], [10.473, 7.84, 5.484], [5.292, 7.533, 5.748], [9.605, 1.288, 6.752], [10.063, 10.273, 6.371], [5.211, 0.568, 9.442], [0.107, 3.94, 6.033], [7.954, 8.522, 5.894], [10.096, 2.412, 5.644], [7.723, 6.84, 11.44], [1.19, 9.729, 15.745], [8.132, 0.886, 19.206], [1.956, 4.052, 22.142], [8.675, 0.551, 23.524], [6.974, 2.318, 18.443], [4.674, 7.556, 21.949], [3.429, 0.553, 23.534], [6.09, 2.302, 22.423], [8.284, 5.782, 16.613], [2.007, 5.906, 18.48], [3.583, 6.171, 15.599], [9.926, 4.055, 21.938], [0.268, 2.354, 20.158], [9.925, 0.554, 21.942], [4.725, 2.306, 23.9], [5.83, 9.286, 20.264], [4.674, 0.556, 21.946], [0.842, 5.803, 22.424], [1.489, 5.891, 16.29], [8.63, 9.1, 19.859], [5.654, 0.674, 18.4], [9.923, 7.554, 21.939], [1.955, 7.555, 22.144], [5.841, 9.416, 16.539], [9.973, 2.305, 23.898], [7.533, 9.304, 23.948], [7.532, 5.799, 23.953], [7.066, 9.563, 18.529], [6.089, 9.303, 22.426], [3.136, 7.524, 14.431], [3.212, 2.269, 19.893], [2.282, 2.303, 23.959], [9.954, 7.645, 19.853], [9.93, 0.377, 19.835], [0.391, 4.386, 18.17], [2.283, 9.304, 23.958], [0.662, 9.308, 20.345], [3.427, 7.553, 23.536], [7.204, 0.553, 22.132], [4.675, 4.06, 21.948], [1.954, 0.553, 22.146], [3.393, 9.21, 19.541], [0.842, 2.302, 22.427], [5.806, 2.412, 20.283], [7.126, 5.61, 18.504], [3.387, 5.93, 20.005], [9.974, 9.299, 23.898], [8.678, 7.549, 23.525], [9.852, 4.226, 19.9], [7.531, 2.3, 23.947], [4.258, 0.539, 19.794], [4.617, 7.562, 19.669], [0.841, 9.302, 22.427], [10.272, 4.954, 16.365], [7.205, 4.053, 22.133], [0.673, 7.512, 18.294], [5.788, 4.072, 18.188], [8.432, 8.929, 17.244], [7.201, 7.551, 22.14], [3.427, 4.053, 23.535], [9.973, 5.8, 23.895], [8.678, 4.05, 23.523], [0.69, 5.783, 20.302], [10.339, 1.335, 14.375], [4.724, 5.804, 23.91], [7.303, 1.565, 16.665], [2.281, 5.804, 23.955], [4.399, 4.033, 19.77], [5.902, 5.72, 20.23], [8.33, 3.768, 18.72], [4.726, 9.305, 23.904], [6.087, 5.8, 22.431], [2.439, 7.509, 12.307], [5.208, 0.889, 16.161], [8.683, 6.034, 19.706], [1.578, 5.554, 11.828], [6.306, 7.487, 18.348], [1.773, 0.274, 14.114], [7.063, 4.711, 14.588], [0.404, 0.5, 18.106], [7.104, 7.894, 15.871], [1.047, 9.636, 12.361], [3.065, 4.182, 18.146], [1.82, 2.337, 18.07], [3.234, 0.731, 17.63], [1.981, 9.293, 17.678], [9.47, 0.048, 16.102], [5.71, 3.018, 15.006], [4.838, 3.031, 12.617], [3.455, 7.156, 17.675], [9.012, 0.069, 12.266]]}, "structure_after_r2SCAN": {"cell_angstrom": [10.5, 10.5, 29.0], "elements": "Si Si O O Si O Si O Si Si O O O O O O Si O O Si O O Si O O O O O Si O O O O Si O O Si Si O O Si O Si Si O O Si Si O O O O O O Si O O O O O O O Si O O Si O Si Si O O Si O O O Hf Hf O Hf Hf O Hf Hf O O O O O O Hf O O O O O O O O O Hf Hf O O O Hf Hf O O O Hf O O O O Hf O Hf O O Hf Hf O Hf Hf Hf Hf O O O O O Hf O Hf O O O O O Hf O O O Hf Ca Tb O O O Tb Tb O Tb O O Tb O Tb Ca O O O O", "tags": "1010111100011110001000011011000000011001111000111010100111000110000100011122122211121221221112212221211211121222212111221211212111222211212111221111111111111111111", "positions_angstrom": [[1.224, 4.114, 11.562], [3.743, 7.962, 6.081], [7.786, 6.0, 12.719], [6.683, 7.696, 7.976], [10.602, 2.912, 14.299], [1.147, 7.659, 9.488], [5.76, 9.411, 11.77], [2.744, 5.638, 9.13], [7.82, 4.75, 7.134], [2.595, 2.684, 7.41], [5.491, 1.182, 6.247], [4.309, 1.427, 10.478], [4.582, 4.073, 10.204], [7.304, 8.496, 11.968], [6.011, 9.967, 10.28], [7.615, 5.301, 8.652], [2.109, 6.927, 8.39], [10.08, 1.79, 8.246], [6.439, 6.69, 10.446], [6.416, 6.373, 8.86], [4.412, 10.348, 8.209], [3.906, 3.559, 7.729], [4.159, 0.345, 6.673], [4.361, 8.807, 12.02], [8.47, 9.231, 14.32], [9.396, 4.462, 6.97], [3.624, 4.49, 14.419], [3.654, 1.692, 14.496], [6.806, 7.455, 6.364], [1.114, 6.364, 7.258], [6.284, 1.548, 8.744], [2.072, 2.208, 8.846], [2.573, 7.153, 5.229], [4.028, 4.717, 8.85], [5.128, 5.672, 8.197], [0.357, 3.69, 10.189], [10.032, 8.039, 9.514], [6.64, 1.864, 7.178], [7.368, 5.939, 6.108], [2.51, 3.069, 11.505], [10.432, 10.355, 11.369], [9.318, 3.847, 14.773], [7.95, 9.795, 12.951], [9.496, 8.738, 6.436], [3.752, 9.564, 5.781], [1.523, 3.654, 6.737], [4.385, 3.114, 14.099], [0.569, 2.238, 9.487], [5.843, 6.229, 15.326], [0.493, 5.216, 5.041], [6.423, 10.428, 12.927], [6.892, 3.44, 6.901], [0.457, 3.542, 12.876], [9.544, 8.254, 7.997], [1.056, 6.641, 5.666], [9.084, 7.103, 10.483], [9.935, 9.502, 10.112], [0.489, 1.212, 10.726], [3.296, 7.754, 7.645], [2.926, 1.389, 6.52], [8.011, 1.134, 6.781], [1.005, 3.265, 15.648], [4.059, 2.884, 11.168], [10.473, 7.84, 5.484], [5.292, 7.533, 5.748], [9.605, 1.288, 6.752], [10.063, 10.273, 6.371], [5.209, 0.576, 9.435], [0.107, 3.94, 6.033], [7.954, 8.522, 5.894], [10.096, 2.412, 5.644], [7.74, 6.912, 11.422], [1.426, 9.735, 15.597], [8.432, 0.97, 18.878], [2.247, 4.151, 21.904], [8.966, 0.65, 23.286], [7.233, 2.403, 18.179], [4.965, 7.656, 21.71], [3.72, 0.652, 23.295], [6.381, 2.402, 22.185], [8.488, 5.815, 16.415], [2.252, 5.983, 18.297], [3.755, 6.258, 15.43], [10.217, 4.154, 21.699], [0.551, 2.447, 19.917], [10.216, 0.653, 21.703], [5.016, 2.405, 23.662], [6.123, 9.375, 20.029], [4.966, 0.656, 21.707], [1.133, 5.902, 22.185], [1.693, 5.944, 16.093], [8.894, 9.23, 19.704], [5.938, 0.772, 18.178], [10.214, 7.653, 21.7], [2.246, 7.654, 21.905], [6.16, 9.48, 16.402], [10.264, 2.405, 23.659], [7.824, 9.403, 23.709], [7.823, 5.898, 23.714], [7.339, 9.647, 18.326], [6.38, 9.402, 22.187], [3.244, 7.587, 14.258], [3.487, 2.373, 19.682], [2.573, 2.402, 23.721], [10.188, 7.755, 19.619], [10.192, 0.48, 19.61], [0.649, 4.468, 17.966], [2.574, 9.403, 23.72], [0.946, 9.403, 20.077], [3.718, 7.652, 23.297], [7.495, 0.652, 21.894], [4.966, 4.16, 21.71], [2.246, 0.652, 21.907], [3.686, 9.293, 19.384], [1.133, 2.402, 22.189], [6.087, 2.5, 20.046], [7.387, 5.673, 18.318], [3.662, 6.017, 19.795], [10.265, 9.398, 23.66], [8.969, 7.648, 23.286], [10.114, 4.324, 19.68], [7.822, 2.4, 23.708], [4.534, 0.642, 19.563], [4.886, 7.646, 19.449], [1.132, 9.401, 22.188], [10.5, 4.991, 16.174], [7.496, 4.152, 21.895], [0.904, 7.567, 18.071], [6.047, 4.158, 17.955], [8.736, 8.912, 17.115], [7.492, 7.65, 21.902], [3.718, 4.152, 23.296], [10.264, 5.899, 23.656], [8.969, 4.149, 23.284], [0.964, 5.876, 20.077], [10.612, 1.316, 14.202], [5.015, 5.903, 23.671], [7.531, 1.682, 16.392], [2.572, 5.903, 23.716], [4.671, 4.119, 19.544], [6.178, 5.794, 20.016], [8.588, 3.841, 18.528], [5.017, 9.405, 23.666], [6.378, 5.9, 22.193], [2.45, 7.56, 12.182], [5.428, 0.928, 15.963], [8.958, 6.122, 19.487], [1.563, 5.632, 11.718], [6.562, 7.536, 18.132], [2.031, 0.204, 13.926], [7.227, 4.704, 14.532], [0.66, 0.581, 17.881], [7.357, 7.887, 15.725], [1.051, 9.605, 12.246], [3.329, 4.287, 17.923], [2.069, 2.418, 17.851], [3.519, 0.787, 17.494], [2.214, 9.356, 17.566], [9.748, 0.052, 15.95], [5.799, 3.069, 14.901], [4.888, 3.023, 12.534], [3.671, 7.266, 17.476], [9.021, 0.157, 12.152]]}, "notes_on_the_results": {"known_limit": "Where our DFT code holds a lanthanide's 4f shell in the core, it uses pslibrary's PAW files with an added f projector. That projector was set by agreement with VASP, so a repeat in VASP isn't wholly independent. "}, "run_times": ["melt and quench of 2 cells with the learned potential PET-MAD, 64 runs (163 atoms): 2,043 to 5,479 s each on 4 vCPUs (AMD EPYC, Intel Xeon).", "r²SCAN relaxation in our DFT code, 127 runs (163 atoms): 131 to 1,026 s each on 16 vCPUs (AMD EPYC, Intel Xeon).", "HSE06 single point in our DFT code, 4 runs (163 atoms): 568 to 912 s each on 16 vCPUs (AMD EPYC, Intel Xeon)."]}